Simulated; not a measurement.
{"formula": "MnBr2Cl", "space_group": "Pnna", "property": "magnetocrystalline anisotropy and orbital moments", "method": {"name": "r²SCAN with spin–orbit coupling, by second variation with a local stand-in for r²SCAN's exchange–correlation kernel in the spins' response", "program": "dft", "known_error": "On 20 ferromagnetic metals in our tests, given their measured structures and orders, it had the measured easy direction for 15 and the anisotropy constant within a factor of two for 10, but another order can reverse its sign."}, "notes": ["The finest k-mesh has 864 points, with 220 empty bands and a smearing of 0.1 eV.", "The remaining notes are on the crystal's structure and ground state.", "r²SCAN+U+rVV10 can choose the wrong magnetic order, or give one to a crystal that really has none."], "caution": "Some of these results are doubtful; see the notes after them.", "structure": {"cell": {"a": 6.312, "b": 5.973, "c": 10.803}, "sites": [["Mn", "4c", 0.25, 0, 0.0971], ["Br", "8e", 0.0693, 0.2369, 0.9181], ["Cl", "4d", 0.0943, 0.25, 0.25]], "relaxed_in": "r²SCAN+U+rVV10 (U = 1.7 eV on Mn)", "starting_structure": "a calculated one from the Alexandria database"}, "values": {"anisotropy_constant_MJ_per_m3": null}, "ground_state": {"method": "r²SCAN+U+rVV10", "program": "dft", "energy_above_hull_meV_per_atom": 111, "magnetic_order": "ferromagnetic"}, "notes_on_the_results": {"notes": ["None of the figures below is given as a value, since it is an oxide or a halide that comes out as a metal, which is often false and then spoils the anisotropy.", "Spin–orbit coupling is added to the collinear state by second variation. In r²SCAN the spin moments within atomic spheres are Mn 3.85, Br −0.06 μB. This calculation leaves out the U, so its moments and gap differ from the ground state's. The net spin moment gives μ₀M = 0.46 T.", "The easiest direction comes out as c. Spins along a cost 0.010 meV per magnetic atom more, and along b, the hardest, 0.645. The barrier between the first two is K = 0.016 MJ/m³, to within about 0.048 from the k-points and their smearing.", "Orbital moments within atomic spheres, in second variation, with the spins along c and then along a, and positive where parallel to the atom's spin: Mn 0.030 and 0.016; Br 0.021 and 0.018; Cl 0.001 and −0.003 μB.", "The remaining notes are on the crystal's structure and ground state.", "The crystal comes out as a metal with its U, which suits insulators: a U favours moments, and an order of charges or orbitals that would open a gap can be missed."]}, "run_times": {"this_property": ["r²SCAN single point with force-theorem magnetic anisotropy, 2 runs (16 atoms, 108 k-points, spin-polarised): 71 s and 5.8 min (864-point k-mesh for the non-self-consistent bands) on 16 vCPUs.", "pymatgen, Ewald sums of magnetic dipoles: 1 s on 4 vCPUs (Intel Xeon).", "Together these used 1.9 vCPU-hours."]}}